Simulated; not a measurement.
{"material": "amorphous Ta₅₆Au₃₅Ti₉", "nominal_atomic_percent": {"Au": 35.0, "Ta": 56.0, "Ti": 9.0}, "how_its_cells_were_made": "The learned potential PET-MAD-S 1.6 cooled 6 melts of about 100 atoms (starting temperature 2600 to 2800 K) at 21 to 180 K/ps, with its pressure corrected to DFT's, to 45% of their starting temperature, and then to 300 K in a few ps. VASP, in r²SCAN at one k-point, without spin, then relaxed each glass's atoms and volume at 0 K. So fast a quench leaves more disorder than a real glass has, and the composition may really crystallise or unmix.", "cell": "Number 3 of 6. One cell's values scatter about the glass's.", "atoms_in_the_cell": {"Au": 35, "Ta": 55, "Ti": 9}, "structure": {"method": "A learned potential's quench, relaxed in r²SCAN by VASP.", "cubic_cell_side_angstrom": 12.183, "positions_angstrom": {"Au": [[2.32, 6.07, 4.31], [11.86, 6.46, 5.15], [6.46, 0.38, 8.87], [9.1, 5.62, 1.52], [0.75, 9.95, 6.42], [3.53, 2.6, 1.38], [0.66, 3.51, 5.26], [3.25, 3.5, 3.99], [1.46, 4.79, 1.96], [2.74, 2.02, 6.23], [0.61, 0.58, 6.2], [2.9, 12.1, 9.48], [4.56, 12.12, 6.45], [0.67, 8.99, 9.19], [11.77, 2.78, 0.64], [3.15, 10.53, 4.63], [9.22, 2.52, 9.79], [1.83, 1.07, 3.17], [7.52, 2.52, 7.35], [3.68, 7.97, 5.87], [4.33, 12.13, 0.96], [8.49, 3.42, 3.16], [0.62, 7.72, 11.61], [11.14, 4.2, 2.97], [3.15, 9.64, 8.1], [4.45, 0.76, 3.66], [6.56, 1.75, 0.42], [12.11, 0.12, 1.43], [9.22, 1.6, 5.45], [7.12, 1.02, 3.59], [10.18, 4.14, 5.64], [12.1, 9.41, 1.65], [11.29, 1.41, 3.79], [0.77, 10.74, 11.49], [9.18, 6.94, 3.88]], "Ta": [[7.58, 4.85, 5.43], [10.8, 9.08, 4.35], [5.7, 8.59, 10.02], [9.8, 10.67, 1.06], [6.62, 3.06, 9.98], [2.11, 3.95, 11.64], [4.57, 8.05, 3.23], [0.13, 11.83, 8.73], [4.0, 4.35, 9.68], [11.83, 6.88, 2.42], [9.42, 0.12, 8.45], [2.52, 10.42, 1.89], [8.87, 4.91, 8.29], [6.36, 5.86, 9.93], [11.57, 3.84, 10.15], [10.48, 9.16, 7.83], [6.01, 10.45, 4.16], [5.02, 9.23, 0.79], [5.8, 3.35, 2.9], [6.79, 7.03, 0.23], [2.82, 4.67, 7.05], [9.41, 1.12, 1.66], [4.07, 6.9, 8.41], [11.06, 6.74, 9.53], [8.34, 9.5, 5.8], [8.87, 5.21, 11.05], [7.32, 12.0, 6.21], [8.33, 0.09, 11.18], [6.56, 7.6, 5.08], [7.74, 8.92, 2.51], [8.6, 7.66, 9.89], [10.46, 11.38, 6.14], [3.93, 6.67, 11.4], [9.06, 11.28, 3.69], [11.0, 0.74, 10.98], [9.93, 7.84, 0.22], [7.69, 9.59, 11.79], [2.44, 7.7, 1.44], [3.06, 9.38, 10.86], [9.65, 6.89, 6.6], [4.49, 2.1, 8.17], [11.04, 2.17, 7.72], [1.56, 5.8, 9.63], [11.96, 4.89, 7.56], [10.33, 10.05, 10.46], [5.48, 11.2, 10.9], [6.71, 5.92, 2.84], [7.07, 7.35, 7.65], [5.74, 4.67, 7.52], [5.63, 9.7, 7.02], [5.53, 4.35, 0.03], [1.67, 2.69, 9.02], [1.42, 8.55, 3.93], [4.14, 1.87, 10.99], [7.83, 10.14, 8.84]], "Ti": [[0.29, 11.16, 3.92], [1.51, 1.16, 11.56], [1.19, 7.3, 7.18], [11.63, 5.42, 0.09], [4.88, 5.49, 4.95], [8.94, 3.11, 0.3], [5.37, 2.65, 5.55], [7.01, 11.47, 1.51], [4.09, 5.5, 1.99]]}}, "density": {"method": "The volume that VASP's r²SCAN gave after the learned potential's quench.", "known_error": "Against 31 measured amorphous metals it was 3% high on average, and its root-mean-square error in a change was 9%.", "g_per_cm3": 15.9}, "resistivity": {"method": "Calculated by the Kubo–Greenwood formula, in r²SCAN without spin, by our plane-wave PAW DFT code, at 500 eV on a shifted 3×3×3 mesh. The formula's delta function is broadened to a half-width of 0.1 eV at 1/e of its height. The conductivity is averaged over the axes. The structure is VASP's relaxed one, with no thermal motion, so the temperature enters only by the Fermi function. Spin–orbit coupling, localisation beyond the cell, and a real sample's impurities, voids and surfaces are left out.", "known_error": "It narrowly missed our bar on 93 measured amorphous metals with under 40% of Mn, Fe and Co. It was about 10% low on average, and the root-mean-square error of the logarithm was 26% (32% among films), against 53% for one constant. By a split made afterwards, the 71 that are based on transition metals give 21% against 28%, with 83% of clearly different pairs in the right order, where our bar is 85%. All ten that measure over 300 µΩ cm came out at 0.4 to 0.7 of that. Only one of the 93 held nitrogen, and none was a boride or phosphide of an early transition metal.", "at_300_k_microohm_cm": 169.0, "at_other_broadenings_microohm_cm": {"0.05 eV": 176.0, "0.2 eV": 170.0, "0.4 eV": 163.0}, "notes_on_the_results": {"cautions": ["Among the checked alloys that were calculated at 100 to 200 µΩ cm, one constant did as well as this method (22%), so a small difference from another such alloy may not be real."]}}, "density_of_states": {"method": "Our sums over the same levels, in r²SCAN without spin, by our plane-wave PAW DFT code, each broadened by exp(−x²/s²) with s = 0.15 eV, and counting both spins.", "known_error": "It wasn't checked against measurements. A measured Sommerfeld coefficient is larger than the bare one, by the electrons' coupling to vibrations and spins.", "at_the_fermi_level_per_ev_and_atom": 0.73}, "run_times": ["r²SCAN ground state and Kubo–Greenwood sums in our DFT code (99 atoms): 505 s on 16 vCPUs (AMD EPYC)."]}